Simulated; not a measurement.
{"formula": "Pd2PtAu9", "space_group": "P4/mmm", "property": "electric field gradients and quadrupole couplings", "method": {"name": "r²SCAN", "program": "our DFT code", "known_error": "These runs use's own PAW data, which differ from the ground state's."}, "notes": ["The gradients are for atoms at rest. Vzz is the tensor's principal value of largest size. A coupling is the size of eQVzz/h, for the isotope's tabulated quadrupole moment Q (Stone, IAEA, INDC(NDS)-0833, 2021). A site's number counts its element's sites in the structure's order.", "Spin–orbit coupling is left out, which can move the gradients at and beside Pt and Au. In our tests it moved some heavy elements' by next to nothing, and Bi's in Bi₂Se₃ by over half.", "We haven't compared a gradient at Pt with measurement, so the known error doesn't cover it."], "caution": "Some of these results are doubtful; see the notes after them.", "values": {"sites": {"Pd": {"Vzz_1e21_V_per_m2": 0.03}, "Pt": {"Vzz_1e21_V_per_m2": 0.32, "asymmetry": 0.0}, "Au1": {"Vzz_1e21_V_per_m2": 6.65, "asymmetry": 0.0, "Vzz_axis": "along c", "isotope": "197Au", "quadrupole_coupling_size_MHz": 87.9, "highest_NQR_line_MHz": 44.0}, "Au2": {"Vzz_1e21_V_per_m2": 3.02, "asymmetry": 0.02, "Vzz_axis": "at right angles to c", "isotope": "197Au", "quadrupole_coupling_size_MHz": 40.0, "highest_NQR_line_MHz": 20.0}, "Au3": {"Vzz_1e21_V_per_m2": 3.3, "asymmetry": 0.0, "Vzz_axis": "along c", "isotope": "197Au", "quadrupole_coupling_size_MHz": 43.7, "highest_NQR_line_MHz": 21.8}, "Au4": {"Vzz_1e21_V_per_m2": 4.96, "asymmetry": 0.1, "Vzz_axis": "at right angles to c", "isotope": "197Au", "quadrupole_coupling_size_MHz": 65.6, "highest_NQR_line_MHz": 32.8}}}, "structure": {"cell": {"a": 4.069, "c": 12.221}, "sites": [["Pd", "2g", 0, 0, 0.3333], ["Pt", "1a", 0, 0, 0], ["Au", "1c", 0.5, 0.5, 0], ["Au", "2e", 0, 0.5, 0.5], ["Au", "2h", 0.5, 0.5, 0.3339], ["Au", "4i", 0, 0.5, 0.1673]], "relaxed_in": "r²SCAN", "starting_structure": "a calculated one from the Alexandria database"}, "ground_state": {"method": "r²SCAN", "program": "our DFT code", "energy_above_hull_meV_per_atom": 16, "magnetic_order": "none"}, "notes_on_the_results": {"notes": ["At Au3, a coarser mesh of k-points changes the gradient by 5%.", "By Löwdin's projections in our DFT code, Au1's d orbitals hold 9.74 electrons, and dxy + dx²−y² − (dxz + dyz)/2 − dz² is −0.01, with z along the axis of Vzz; Au3's d orbitals hold 9.76 electrons, and dxy + dx²−y² − (dxz + dyz)/2 − dz² is +0.01, with z along the axis of Vzz; Au4's d orbitals hold 9.75 electrons, and dxy + dx²−y² − (dxz + dyz)/2 − dz² is 0.00, with z along the axis of Vzz. These counts move charge from anions to cations, so they compare only between sites with like neighbours, and to about 0.03 electron. A positive imbalance makes Vzz more positive, but uneven p orbitals, which aren't counted, often outweigh it.", "The gradient at Pd and Pt is what is left of large parts that cancel. In our repeats of gradients over 0.3 × 10²¹ V/m² that passed our other checks, our DFT code's and VASP's sizes differed by over a quarter at 3 of 36 sites of Pd.", "The gradient at Au1, Au2, Au3 and Au4 is less sure than the known error says. Those of linear gold(I) were 11 to 38% too small, and those of square-planar gold(III) up to 1.9 mm/s off, most of all where the measured one is near zero.", "At Pd and Pt, a coarser mesh of k-points may change the gradient by up to a quarter, or by 0.04 × 10²¹ V/m² where it is small.", "At Pd the asymmetry comes out as 0.00, and 105Pd's coupling and highest NQR line as 0.553 and 0.166 MHz. Only Vzz is given as a value, and it shows only that the gradient is near zero, since in a metal so small a one may be mostly the k-mesh's noise."]}, "run_times": {"this_property": ["Our DFT code, r²SCAN single point with electric field gradients (12 atoms, 968 k-points): 47 s on 4 vCPUs (Intel Xeon).", "Our DFT code, r²SCAN single point with electric field gradients on a coarser k-mesh as a check (12 atoms, 432 k-points): 99 s on 4 vCPUs (Intel Xeon).", "Our DFT code, r²SCAN single point (12 atoms, 432 k-points): 48 s on 4 vCPUs (Intel Xeon).", "Together these used 13 vCPU-minutes."]}}